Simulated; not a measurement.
{"material": "amorphous Sn₁₅As₁₃Ge₇Se₆₅", "family": "selector and phase-change alloys", "design": {"base": "Se", "second": "Sn", "second_percent": 15, "third": "Ge", "third_percent": 7, "fourth": "As", "fourth_percent": 13}, "nominal_atomic_percent": {"As": 13.0, "Ge": 7.0, "Se": 65.0, "Sn": 15.0}, "method": "One cell of this glass, which learned potentials quenched from the melt and DFT then relaxed. One cell's values scatter about the glass's. The melts were cooled under a load, which was chosen to bring six trial glasses near their measured densities. So fast a quench leaves more disorder than a real glass has, and the composition may really crystallise or unmix. VASP then calculated the cells in r²SCAN+rVV10 at one k-point, without spin. A cell counts as relaxed if no force is over 0.15 eV/Å. A learned potential proposes how the ions follow a strain or a field, and directions in which it slides are pinned. That can leave one cell's modulus a fifth too high. The moduli are Voigt's averages, an upper bound. Neighbours are counted within 0.4 Å of the sum of their covalent radii but not across four-membered rings, and their means are over the atoms. The mean bond length averages each kind of bond's median. The formation energy is from the elements' crystals and molecules, whose runs had their own cutoff and k-meshes, with no correction. The electrons' responses are plain r²SCAN's. The spectrum is of independent electrons on a finer mesh, with the empty bands raised by HSE06's shift. Tauc's line is fitted where α is 100,000 to 400,000 per cm. The index is at 1550 nm, from that spectrum alone. The index leaves out the defects' absorption, below the Tauc gap or under 0.25 eV in r²SCAN. A nearly gapless cell's index can be a fifth from the others'.", "check_against_measurements": {"summary": "Against measurements on chalcogenide films and glasses, this method's mean error, and its root-mean-square error in a change, were: density 3% low and 4% (32 cases, and 1 with no value); Young's modulus 14% low and 20% (32 cases); index 7% high and 11% (18 cases); dielectric constant κ 4% high and 24% (8 cases, and 2 with no value); Tauc gap 22% low and 29% (27 cases). Over amorphous materials of all sorts, they were 1% high and 2% for 50 bond lengths, and 1% high and 13% for 53 coordination numbers. Between like materials the Tauc gap did no better than predicting no change. There were too few cases to judge dielectric constant κ. No formation energy or thermal conductivity was compared.", "properties": {"density": {"bar": "met", "least_change_taken_as_resolved": "10%"}, "Young's modulus": {"bar": "missed, with an error in a change of 20%, against a bar of 13% and 44% for predicting no change", "least_change_taken_as_resolved": "22%"}, "refractive index": {"bar": "missed, with an error in a change of 11%, against a bar of 3.5% and 22% for predicting no change", "least_change_taken_as_resolved": "13%"}, "mean bond length": {"bar": "missed, with an error in a change of 2.7% among films, against a bar of 2% and 22% for predicting no change", "least_change_taken_as_resolved": "4%"}, "mean coordination number": {"bar": "missed, with an error in a change of 13% (15% among films), against a bar of 10% and 69% for predicting no change", "least_change_taken_as_resolved": "17%"}}, "failed": {"Tauc gap, between like materials": "an error in a change of 29%, against a bar of 9% and 24% for predicting no change"}}, "atoms_in_the_cell": {"As": 12, "Ge": 7, "Se": 64, "Sn": 15}, "density_g_per_cm3": 4.77, "youngs_modulus_gpa": 19.544, "mean_coordination": 2.571, "mean_bond_length_angstrom": 2.497, "formation_energy_ev_per_atom": -0.197, "static_dielectric_constant": 12.855, "refractive_index": 2.834, "tauc_gap_ev": 1.443, "bulk_modulus_gpa": 15.112, "shear_modulus_gpa": 7.608, "electronic_dielectric_constant": 7.643, "hse06_gap_between_levels_at_gamma_ev": 1.377, "failures": [], "structure_from_the_learned_potential": {"cubic_cell_side_angstrom": 14.154, "positions_angstrom": {"As": [[0.834, 10.608, 6.768], [9.337, 10.593, 0.023], [12.71, 3.376, 8.522], [4.302, 10.154, 2.341], [1.728, 5.206, 12.648], [10.716, 9.99, 10.707], [7.456, 3.798, 13.865], [11.404, 5.358, 4.269], [2.244, 8.733, 13.134], [1.196, 11.766, 3.521], [7.796, 6.623, 12.128], [11.096, 12.178, 6.714]], "Ge": [[5.165, 13.45, 8.552], [1.001, 4.191, 3.621], [9.491, 11.657, 4.128], [6.691, 13.459, 1.879], [4.229, 4.296, 4.89], [9.816, 3.562, 6.778], [10.018, 8.107, 3.618]], "Se": [[9.372, 5.136, 13.174], [0.11, 9.322, 12.196], [3.24, 4.192, 2.773], [2.322, 0.029, 11.279], [11.367, 2.406, 10.327], [8.897, 11.05, 11.843], [10.11, 5.304, 8.327], [1.966, 10.383, 1.711], [8.042, 1.218, 1.931], [4.936, 1.471, 9.442], [1.928, 8.53, 7.174], [13.798, 4.934, 1.796], [11.293, 9.121, 14.029], [0.656, 5.685, 5.39], [1.589, 1.921, 0.422], [4.166, 7.767, 2.014], [9.634, 8.691, 8.98], [6.302, 8.997, 7.429], [4.62, 6.561, 5.489], [3.116, 3.451, 6.825], [4.054, 10.297, 4.766], [3.569, 10.426, 12.04], [13.65, 5.659, 11.65], [6.064, 12.195, 10.328], [13.772, 13.848, 8.285], [0.504, 7.126, 1.654], [4.582, 14.13, 2.751], [6.1, 5.142, 8.759], [11.05, 7.392, 5.596], [10.637, 12.581, 0.766], [0.623, 1.972, 4.439], [6.95, 4.618, 1.944], [8.352, 1.977, 7.801], [6.15, 2.928, 4.962], [7.251, 11.662, 3.332], [7.303, 8.358, 13.758], [13.204, 10.22, 8.374], [10.863, 10.192, 2.817], [7.316, 8.642, 9.49], [7.642, 8.263, 3.869], [9.376, 10.55, 6.216], [3.23, 9.799, 9.773], [11.859, 2.367, 6.554], [2.605, 3.671, 11.097], [10.691, 6.387, 2.187], [9.249, 4.229, 4.598], [13.623, 12.687, 2.125], [11.825, 2.206, 2.188], [10.768, 8.001, 12.048], [10.496, 13.658, 4.829], [8.629, 0.807, 11.752], [14.13, 6.254, 9.471], [13.848, 10.155, 4.66], [11.313, 2.44, 14.066], [2.987, 6.979, 11.667], [6.533, 12.153, 14.062], [3.086, 12.42, 7.961], [4.88, 1.464, 13.391], [0.491, 1.872, 8.682], [6.555, 13.258, 6.64], [12.565, 13.018, 11.997], [9.8, 12.837, 8.657], [2.676, 13.959, 6.193], [5.965, 5.038, 12.479]], "Sn": [[0.645, 12.157, 10.644], [11.688, 14.004, 9.897], [3.494, 5.923, 7.994], [0.803, 8.706, 9.719], [5.8, 2.914, 7.506], [4.65, 12.828, 4.978], [8.704, 3.675, 10.015], [1.59, 7.831, 4.049], [9.571, 0.561, 14.109], [0.564, 1.999, 11.75], [14.124, 1.042, 2.152], [2.923, 13.773, 13.899], [6.661, 7.135, 1.745], [7.215, 6.61, 6.512], [6.304, 13.947, 12.204]]}}, "structure_relaxed_by_dft": {"cubic_cell_side_angstrom": 14.21, "positions_angstrom": {"As": [[0.946, 10.363, 6.98], [9.367, 10.633, 0.001], [12.829, 3.262, 8.322], [4.286, 10.249, 2.394], [1.791, 5.169, 12.842], [10.726, 9.978, 10.689], [7.414, 3.844, 13.903], [11.275, 5.328, 4.218], [2.337, 8.865, 13.201], [1.225, 11.762, 3.657], [7.903, 6.646, 12.082], [11.114, 12.149, 6.782]], "Ge": [[5.233, 13.634, 8.56], [0.736, 4.067, 3.734], [9.549, 11.677, 4.093], [6.744, 13.534, 1.842], [4.134, 4.531, 5.162], [9.83, 3.478, 6.724], [10.109, 8.197, 3.537]], "Se": [[9.377, 5.161, 13.272], [0.216, 9.515, 12.304], [2.973, 4.741, 3.084], [2.34, 14.157, 11.241], [11.5, 2.341, 10.161], [8.969, 11.118, 11.881], [10.375, 5.252, 8.174], [1.918, 10.275, 1.874], [8.09, 1.242, 1.89], [4.922, 1.583, 9.49], [1.638, 8.052, 7.298], [13.709, 4.772, 1.79], [11.288, 9.122, 14.078], [0.228, 5.507, 5.477], [1.487, 1.849, 0.356], [4.273, 7.889, 1.934], [9.447, 8.679, 9.056], [6.247, 9.054, 7.521], [5.057, 6.722, 5.406], [3.121, 4.1, 7.232], [4.111, 10.38, 4.84], [3.788, 10.397, 12.012], [13.654, 5.628, 12.195], [6.133, 12.393, 10.366], [13.789, 13.761, 8.153], [0.369, 6.983, 1.659], [4.623, 14.153, 2.735], [6.6, 5.289, 8.694], [11.088, 7.411, 5.528], [10.685, 12.642, 0.753], [0.785, 1.781, 4.409], [6.808, 4.706, 1.91], [8.29, 2.046, 7.84], [5.776, 2.824, 5.057], [7.314, 11.705, 3.266], [7.378, 8.4, 13.713], [13.298, 10.089, 8.503], [11.001, 10.274, 2.787], [7.19, 9.119, 9.683], [7.732, 8.359, 3.795], [9.414, 10.513, 6.177], [3.226, 9.82, 9.794], [11.848, 2.239, 6.382], [2.519, 3.703, 11.15], [10.668, 6.422, 2.125], [9.044, 4.269, 4.634], [13.688, 12.612, 2.207], [11.875, 2.057, 2.249], [10.834, 8.006, 12.057], [10.533, 13.652, 4.878], [8.659, 0.938, 11.806], [13.793, 6.164, 9.951], [13.968, 10.23, 4.872], [11.392, 2.447, 14.184], [2.859, 7.006, 11.704], [6.565, 12.279, 14.047], [3.193, 12.54, 7.982], [4.823, 1.527, 13.44], [0.531, 1.698, 8.518], [6.644, 13.413, 6.644], [12.649, 12.985, 11.966], [9.837, 12.834, 8.718], [2.771, 14.057, 6.196], [6.019, 5.105, 12.433]], "Sn": [[0.668, 12.092, 10.572], [11.81, 13.994, 9.858], [4.286, 7.013, 8.087], [0.822, 8.475, 9.92], [5.676, 3.145, 7.601], [4.734, 12.906, 4.994], [8.788, 3.831, 9.929], [1.669, 7.336, 3.997], [9.637, 0.567, 14.137], [0.537, 1.899, 11.693], [14.179, 0.905, 2.142], [2.914, 13.802, 13.867], [6.749, 7.219, 1.671], [7.697, 6.726, 6.456], [6.321, 14.142, 12.246]]}}, "run_times": ["melt and quench on a learned NEP in LAMMPS, and an anneal on PET-MAD-S 1.6, 6 runs (98 to 102 atoms): 732 to 770 s each on 4 vCPUs (Intel Xeon).", "r²SCAN+rVV10 relaxation in VASP, 6 runs (98 to 102 atoms): 496 to 1,951 s each on 16 vCPUs (AMD EPYC, Intel Xeon).", "r²SCAN response to a field in VASP, 4 runs (98 to 102 atoms): 1,419 to 1,893 s each on 16 vCPUs (AMD EPYC, Intel Xeon).", "r²SCAN+rVV10 force constants in VASP, 4 runs (98 to 102 atoms): 407 to 621 s each on 16 vCPUs (AMD EPYC, Intel Xeon).", "r²SCAN+rVV10 elastic constants in VASP, 6 runs (98 to 102 atoms): 607 to 1,223 s each on 16 vCPUs (AMD EPYC, Intel Xeon).", "HSE06 levels in VASP, 4 runs (98 to 102 atoms): 157 to 455 s each on 16 vCPUs (AMD EPYC, Intel Xeon).", "r²SCAN optical spectrum in VASP, 4 runs (98 to 102 atoms): 497 to 1,010 s each on 16 vCPUs (AMD EPYC)."]}